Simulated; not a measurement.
{"material": "amorphous Ga₀.₈Ho₀.₂O₁.₅ on GaN", "family": "amorphous insulators on GaN and silicon carbide", "design": {"channel": "GaN", "host": "Ga", "guest": "Ho", "share": 0.2, "nitrogen": 0}, "what": "one periodic stack of amorphous Ga₀.₈Ho₀.₂O₁.₅ and GaN(0001), with two interfaces", "formula": "Ga160Ho10H18N120O84", "method": "Quenched from the melt with the learned potential PET-MAD, and partly relaxed in r²SCAN (our DFT code) with the channel's inner planes held. The barriers use this stack's line-up, HSE06 edges for the channel, and dielectric-dependent PBE0 edges for the vibrating glass. The channel is two mirrored halves, whose backs are capped with hydrogen and face each other across a gap.", "check_against_measurements": {"summary": "Barriers for holes were compared with 18 photoemission values from three groups, mostly of simple oxides on GaN. A change of insulator within one group's values was 0.63 eV off, against 1.03 eV for predicting no change, but among the metal oxides alone it was hardly better than predicting no change. Barriers for electrons failed the same check (1.6 eV off, no better than no change), and oxynitrides, the interface's own dipole and the other properties are unchecked.", "properties": {"barrier for holes": {"bar": "missed, with an error in a change of 0.63 eV, where 0.5 was allowed and predicting no change gives 1.03", "least_change_taken_as_resolved": "0.65 eV"}}, "failed": {"barrier for electrons": "an error in a change of 1.63 eV, against a bar of 0.50 and 1.60 for predicting no change"}}, "known_limit": "Against 12 measured cases on GaN and SiC, ten of this method's conduction edges were within about 0.8 eV, as often high as low. MgO's was about 3 eV too low, and that of an oxide of Al and Ti 1.5 eV too high. So a change in the barrier for electrons between insulators was no better than predicting none. Where our DFT code holds a lanthanide's 4f shell in the core, it uses pslibrary's PAW files with an added f projector. That projector was set by agreement with VASP, so a repeat in VASP isn't wholly independent.", "caveats": ["The learned potential treated Ho as Y. DFT has Ho with its 4f shell in the core, so the edges leave out any 4f levels.", "By our own rule, a cell is partly crystallised if its cations' strongest Bragg peak is over half a perfect crystal's. Glassy ones have 0.15 to 0.4 of it, and some lie between.", "The hybrid's gaps of these glasses can miss those of real films by about 2 eV either way. Silica's is 9.9 eV against a measured 8.9 (Afanas'ev and Stesmans, 2000), and MgO's barriers on GaN are 2.3 eV for holes and 0.1 for electrons, against a measured 1.2 and 2.8 (Supardan and colleagues, 2019)."], "against_photoemission": "This very pair wasn't compared. In the check's Ga₂O₃ on GaN, the insulator's conduction edge over the channel's valence edge is 0.38 eV below one group's measured value, and the barrier for holes is within 0.1 eV of one group's measured value. This design may miss by another amount.", "quench_ps": 13.8, "partly_crystallised": false, "strongest_bragg_peak_of_the_cations": 0.2, "barriers_ev": {"electrons": 0.591, "holes": 1.329}, "r2scan_gap_at_one_k_point_ev": 2.411, "largest_force_left_ev_angstrom": 0.063, "structure_from_learned_potential": {"lattice_angstrom": [[9.567, 5.524, 0.0], [-9.567, 5.524, 0.0], [0.0, 0.0, 46.522]], "sites_fractional": [["Ga", 0.0004, 0.5033, 0.6029], ["Ga", 0.1687, 0.8388, 0.6007], ["Ga", 0.9997, 0.9968, 0.6012], ["Ga", 0.1675, 0.3313, 0.601], ["Ga", 0.3329, 0.6651, 0.601], ["Ga", 0.3306, 0.1662, 0.6043], ["Ga", 0.4985, 0.499, 0.6035], ["Ga", 0.6661, 0.8316, 0.6002], ["Ga", 0.4964, 0.9987, 0.6056], ["Ga", 0.6639, 0.3317, 0.6047], ["Ga", 0.8352, 0.6658, 0.6042], ["Ga", 0.8359, 0.1639, 0.6045], ["N", 0.168, 0.6691, 0.5887], ["N", 0.3373, 0.0047, 0.589], ["N", 0.1662, 0.1634, 0.5885], ["N", 0.3339, 0.4995, 0.5882], ["N", 0.499, 0.8354, 0.5895], ["N", 0.4972, 0.3319, 0.59], ["N", 0.6677, 0.6639, 0.5894], ["N", 0.8331, 0.9993, 0.5886], ["N", 0.6672, 0.164, 0.5917], ["N", 0.8306, 0.4968, 0.5899], ["N", 0.997, 0.8296, 0.588], ["N", 0.9983, 0.3337, 0.59], ["Ga", 0.1666, 0.6668, 0.5469], ["Ga", 0.3346, 0.0014, 0.5474], ["Ga", 0.1674, 0.166, 0.5469], ["Ga", 0.334, 0.4999, 0.5468], ["Ga", 0.4997, 0.8345, 0.5472], ["Ga", 0.4994, 0.3329, 0.5479], ["Ga", 0.6671, 0.6655, 0.5474], ["Ga", 0.8337, 0.0006, 0.5469], ["Ga", 0.6667, 0.1662, 0.5486], ["Ga", 0.8325, 0.4994, 0.5478], ["Ga", 0.9989, 0.8323, 0.5468], ["Ga", 0.9992, 0.3333, 0.5476], ["N", 0.0, 0.5, 0.5335], ["N", 0.1667, 0.8333, 0.5335], ["N", 0.0, 0.0, 0.5335], ["N", 0.1667, 0.3333, 0.5335], ["N", 0.3333, 0.6667, 0.5335], ["N", 0.3333, 0.1667, 0.5335], ["N", 0.5, 0.5, 0.5335], ["N", 0.6667, 0.8333, 0.5335], ["N", 0.5, 0.0, 0.5335], ["N", 0.6667, 0.3333, 0.5335], ["N", 0.8333, 0.6667, 0.5335], ["N", 0.8333, 0.1667, 0.5335], ["Ga", 0.0, 0.5, 0.4915], ["Ga", 0.1667, 0.8333, 0.4915], ["Ga", 0.0, 0.0, 0.4915], ["Ga", 0.1667, 0.3333, 0.4915], ["Ga", 0.3333, 0.6667, 0.4915], ["Ga", 0.3333, 0.1667, 0.4915], ["Ga", 0.5, 0.5, 0.4915], ["Ga", 0.6667, 0.8333, 0.4915], ["Ga", 0.5, 0.0, 0.4915], ["Ga", 0.6667, 0.3333, 0.4915], ["Ga", 0.8333, 0.6667, 0.4915], ["Ga", 0.8333, 0.1667, 0.4915], ["N", 0.1667, 0.6667, 0.4777], ["N", 0.3333, 1.0, 0.4777], ["N", 0.1667, 0.1667, 0.4777], ["N", 0.3333, 0.5, 0.4777], ["N", 0.5, 0.8333, 0.4777], ["N", 0.5, 0.3333, 0.4777], ["N", 0.6667, 0.6667, 0.4777], ["N", 0.8333, 1.0, 0.4777], ["N", 0.6667, 0.1667, 0.4777], ["N", 0.8333, 0.5, 0.4777], ["N", 0.0, 0.8333, 0.4777], ["N", 1.0, 0.3333, 0.4777], ["Ga", 0.1667, 0.6667, 0.4356], ["Ga", 0.3333, 1.0, 0.4356], ["Ga", 0.1667, 0.1667, 0.4356], ["Ga", 0.3333, 0.5, 0.4356], ["Ga", 0.5, 0.8333, 0.4356], ["Ga", 0.5, 0.3333, 0.4356], ["Ga", 0.6667, 0.6667, 0.4356], ["Ga", 0.8333, 1.0, 0.4356], ["Ga", 0.6667, 0.1667, 0.4356], ["Ga", 0.8333, 0.5, 0.4356], ["Ga", 0.0, 0.8333, 0.4356], ["Ga", 1.0, 0.3333, 0.4356], ["N", 0.0, 0.5, 0.4219], ["N", 0.1667, 0.8333, 0.4219], ["N", 0.0, 0.0, 0.4219], ["N", 0.1667, 0.3333, 0.4219], ["N", 0.3333, 0.6667, 0.4219], ["N", 0.3333, 0.1667, 0.4219], ["N", 0.5, 0.5, 0.4219], ["N", 0.6667, 0.8333, 0.4219], ["N", 0.5, 0.0, 0.4219], ["N", 0.6667, 0.3333, 0.4219], ["N", 0.8333, 0.6667, 0.4219], ["N", 0.8333, 0.1667, 0.4219], ["Ga", 0.0, 0.5, 0.3798], ["Ga", 0.1667, 0.8333, 0.3798], ["Ga", 0.0, 0.0, 0.3798], ["Ga", 0.1667, 0.3333, 0.3798], ["Ga", 0.3333, 0.6667, 0.3798], ["Ga", 0.3333, 0.1667, 0.3798], ["Ga", 0.5, 0.5, 0.3798], ["Ga", 0.6667, 0.8333, 0.3798], ["Ga", 0.5, 0.0, 0.3798], ["Ga", 0.6667, 0.3333, 0.3798], ["Ga", 0.8333, 0.6667, 0.3798], ["Ga", 0.8333, 0.1667, 0.3798], ["N", 0.1667, 0.6667, 0.366], ["N", 0.3333, 1.0, 0.366], ["N", 0.1667, 0.1667, 0.366], ["N", 0.3333, 0.5, 0.366], ["N", 0.5, 0.8333, 0.366], ["N", 0.5, 0.3333, 0.366], ["N", 0.6667, 0.6667, 0.366], ["N", 0.8333, 1.0, 0.366], ["N", 0.6667, 0.1667, 0.366], ["N", 0.8333, 0.5, 0.366], ["N", 0.0, 0.8333, 0.366], ["N", 1.0, 0.3333, 0.366], ["H", 0.3333, 1.0, 0.3441], ["H", 0.1667, 0.1667, 0.3441], ["H", 0.3333, 0.5, 0.3441], ["H", 0.5, 0.8333, 0.3441], ["H", 0.6667, 0.6667, 0.3441], ["H", 0.6667, 0.1667, 0.3441], ["H", 0.8333, 0.5, 0.3441], ["H", 0.0, 0.8333, 0.3441], ["H", 1.0, 0.3333, 0.3441], ["Ga", 0.9977, 0.499, 0.001], ["Ga", 0.1673, 0.8375, 0.0005], ["Ga", 0.9997, 0.998, 0.0008], ["Ga", 0.168, 0.3355, 0.9999], ["Ga", 0.3347, 0.6667, 0.9988], ["Ga", 0.3375, 0.1677, 0.9998], ["Ga", 0.4947, 0.4963, 0.9977], ["Ga", 0.6687, 0.8337, 0.0006], ["Ga", 0.5054, 0.0017, 0.0004], ["Ga", 0.6653, 0.3362, 0.0025], ["Ga", 0.8328, 0.6631, 0.0003], ["Ga", 0.8378, 0.1691, 0.0022], ["N", 0.1674, 0.668, 0.0125], ["N", 0.3389, 0.0026, 0.014], ["N", 0.168, 0.166, 0.0128], ["N", 0.3333, 0.5021, 0.0138], ["N", 0.5018, 0.8332, 0.0136], ["N", 0.4964, 0.3347, 0.0146], ["N", 0.6635, 0.6633, 0.0125], ["N", 0.8346, 0.9998, 0.0146], ["N", 0.6694, 0.1693, 0.0142], ["N", 0.8339, 0.5008, 0.0151], ["N", 0.9982, 0.8309, 0.0146], ["N", 0.0023, 0.3352, 0.0148], ["Ga", 0.1673, 0.6669, 0.0552], ["Ga", 0.3344, 0.0008, 0.0558], ["Ga", 0.1672, 0.1668, 0.0553], ["Ga", 0.3338, 0.5006, 0.0554], ["Ga", 0.5, 0.833, 0.0556], ["Ga", 0.4988, 0.3339, 0.056], ["Ga", 0.6657, 0.6654, 0.0551], ["Ga", 0.8336, 0.9996, 0.0562], ["Ga", 0.6668, 0.1668, 0.0561], ["Ga", 0.8338, 0.5006, 0.0564], ["Ga", 0.9997, 0.8328, 0.056], ["Ga", 0.0009, 0.3338, 0.0562], ["N", 0.0, 0.5, 0.0696], ["N", 0.1667, 0.8333, 0.0696], ["N", 0.0, 0.0, 0.0696], ["N", 0.1667, 0.3333, 0.0696], ["N", 0.3333, 0.6667, 0.0696], ["N", 0.3333, 0.1667, 0.0696], ["N", 0.5, 0.5, 0.0696], ["N", 0.6667, 0.8333, 0.0696], ["N", 0.5, 0.0, 0.0696], ["N", 0.6667, 0.3333, 0.0696], ["N", 0.8333, 0.6667, 0.0696], ["N", 0.8333, 0.1667, 0.0696], ["Ga", 0.0, 0.5, 0.1117], ["Ga", 0.1667, 0.8333, 0.1117], ["Ga", 0.0, 0.0, 0.1117], ["Ga", 0.1667, 0.3333, 0.1117], ["Ga", 0.3333, 0.6667, 0.1117], ["Ga", 0.3333, 0.1667, 0.1117], ["Ga", 0.5, 0.5, 0.1117], ["Ga", 0.6667, 0.8333, 0.1117], ["Ga", 0.5, 0.0, 0.1117], ["Ga", 0.6667, 0.3333, 0.1117], ["Ga", 0.8333, 0.6667, 0.1117], ["Ga", 0.8333, 0.1667, 0.1117], ["N", 0.1667, 0.6667, 0.1254], ["N", 0.3333, 1.0, 0.1254], ["N", 0.1667, 0.1667, 0.1254], ["N", 0.3333, 0.5, 0.1254], ["N", 0.5, 0.8333, 0.1254], ["N", 0.5, 0.3333, 0.1254], ["N", 0.6667, 0.6667, 0.1254], ["N", 0.8333, 1.0, 0.1254], ["N", 0.6667, 0.1667, 0.1254], ["N", 0.8333, 0.5, 0.1254], ["N", 0.0, 0.8333, 0.1254], ["N", 1.0, 0.3333, 0.1254], ["Ga", 0.1667, 0.6667, 0.1675], ["Ga", 0.3333, 1.0, 0.1675], ["Ga", 0.1667, 0.1667, 0.1675], ["Ga", 0.3333, 0.5, 0.1675], ["Ga", 0.5, 0.8333, 0.1675], ["Ga", 0.5, 0.3333, 0.1675], ["Ga", 0.6667, 0.6667, 0.1675], ["Ga", 0.8333, 1.0, 0.1675], ["Ga", 0.6667, 0.1667, 0.1675], ["Ga", 0.8333, 0.5, 0.1675], ["Ga", 0.0, 0.8333, 0.1675], ["Ga", 1.0, 0.3333, 0.1675], ["N", 0.0, 0.5, 0.1812], ["N", 0.1667, 0.8333, 0.1812], ["N", 0.0, 0.0, 0.1812], ["N", 0.1667, 0.3333, 0.1812], ["N", 0.3333, 0.6667, 0.1812], ["N", 0.3333, 0.1667, 0.1812], ["N", 0.5, 0.5, 0.1812], ["N", 0.6667, 0.8333, 0.1812], ["N", 0.5, 0.0, 0.1812], ["N", 0.6667, 0.3333, 0.1812], ["N", 0.8333, 0.6667, 0.1812], ["N", 0.8333, 0.1667, 0.1812], ["Ga", 0.0, 0.5, 0.2233], ["Ga", 0.1667, 0.8333, 0.2233], ["Ga", 0.0, 0.0, 0.2233], ["Ga", 0.1667, 0.3333, 0.2233], ["Ga", 0.3333, 0.6667, 0.2233], ["Ga", 0.3333, 0.1667, 0.2233], ["Ga", 0.5, 0.5, 0.2233], ["Ga", 0.6667, 0.8333, 0.2233], ["Ga", 0.5, 0.0, 0.2233], ["Ga", 0.6667, 0.3333, 0.2233], ["Ga", 0.8333, 0.6667, 0.2233], ["Ga", 0.8333, 0.1667, 0.2233], ["N", 0.1667, 0.6667, 0.2371], ["N", 0.3333, 1.0, 0.2371], ["N", 0.1667, 0.1667, 0.2371], ["N", 0.3333, 0.5, 0.2371], ["N", 0.5, 0.8333, 0.2371], ["N", 0.5, 0.3333, 0.2371], ["N", 0.6667, 0.6667, 0.2371], ["N", 0.8333, 1.0, 0.2371], ["N", 0.6667, 0.1667, 0.2371], ["N", 0.8333, 0.5, 0.2371], ["N", 0.0, 0.8333, 0.2371], ["N", 1.0, 0.3333, 0.2371], ["H", 0.3333, 1.0, 0.259], ["H", 0.1667, 0.1667, 0.259], ["H", 0.3333, 0.5, 0.259], ["H", 0.5, 0.8333, 0.259], ["H", 0.6667, 0.6667, 0.259], ["H", 0.6667, 0.1667, 0.259], ["H", 0.8333, 0.5, 0.259], ["H", 0.0, 0.8333, 0.259], ["H", 1.0, 0.3333, 0.259], ["Ga", 0.2904, 0.0541, 0.881], ["O", 0.1022, 0.7026, 0.8052], ["O", 0.9573, 0.4626, 0.962], ["O", 0.6984, 0.8566, 0.9602], ["Ga", 0.2307, 0.9311, 0.7284], ["Ga", 0.3293, 0.3285, 0.933], ["Ga", 0.9995, 0.3318, 0.9456], ["O", 0.6655, 0.8316, 0.6403], ["O", 0.1755, 0.0256, 0.8003], ["Ga", 0.829, 0.9624, 0.6587], ["O", 0.6579, 0.5833, 0.7875], ["O", 0.78, 0.6438, 0.7159], ["O", 0.4748, 0.0047, 0.6461], ["O", 0.8604, 0.1416, 0.6445], ["O", 0.3587, 0.3901, 0.7856], ["Ho", 0.624, 0.1399, 0.8822], ["O", 0.6917, 0.9979, 0.9062], ["Ga", 0.1211, 0.6525, 0.766], ["Ga", 0.1781, 0.566, 0.663], ["Ga", 0.5639, 0.3635, 0.8752], ["O", 0.2197, 0.3924, 0.8453], ["O", 0.8528, 0.3497, 0.7429], ["O", 0.9386, 0.6185, 0.7608], ["O", 0.2328, 0.3355, 0.73], ["O", 0.9895, 0.3394, 0.9071], ["O", 0.3057, 0.4528, 0.908], ["O", 0.8712, 0.4126, 0.8053], ["O", 0.994, 0.9698, 0.961], ["O", 0.799, 0.8935, 0.6945], ["Ga", 0.163, 0.0194, 0.9415], ["O", 0.7108, 0.2727, 0.9221], ["O", 0.4555, 0.1756, 0.8603], ["O", 0.059, 0.9192, 0.7399], ["O", 0.248, 0.7937, 0.745], ["Ho", 0.3311, 0.2607, 0.8276], ["O", 0.8694, 0.1598, 0.7975], ["O", 0.3446, 0.6638, 0.6413], ["O", 0.6176, 0.3799, 0.7447], ["O", 0.9306, 0.2958, 0.8546], ["O", 0.493, 0.3422, 0.9125], ["Ga", 0.0283, 0.2525, 0.6657], ["O", 0.2144, 0.8793, 0.8559], ["O", 0.3187, 0.0033, 0.6924], ["O", 0.9658, 0.0904, 0.7545], ["O", 0.4806, 0.305, 0.6908], ["Ga", 0.0336, 0.9881, 0.7747], ["O", 0.4517, 0.629, 0.7501], ["O", 0.6518, 0.7797, 0.855], ["O", 0.501, 0.4479, 0.8512], ["O", 0.4351, 0.0638, 0.9108], ["Ga", 0.5132, 0.2201, 0.722], ["O", 0.1581, 0.3455, 0.9609], ["O", 0.5238, 0.6001, 0.6926], ["O", 0.0236, 0.5394, 0.6421], ["Ga", 0.5305, 0.2262, 0.9367], ["O", 0.1881, 0.7159, 0.6817], ["O", 0.162, 0.5108, 0.7763], ["O", 0.1857, 0.8756, 0.9621], ["O", 0.6382, 0.3269, 0.6438], ["O", 0.4477, 0.4828, 0.9588], ["Ga", 0.8215, 0.8609, 0.8344], ["O", 0.9926, 0.9877, 0.6409], ["Ho", 0.0906, 0.2357, 0.8797], ["Ho", 0.6799, 0.5164, 0.6741], ["O", 0.0391, 0.8471, 0.6864], ["Ga", 0.6044, 0.7069, 0.7751], ["Ga", 0.0547, 0.1926, 0.7224], ["Ga", 0.9116, 0.4255, 0.8841], ["O", 0.6466, 0.3667, 0.9645], ["Ga", 0.9055, 0.8299, 0.7124], ["O", 0.633, 0.0344, 0.8423], ["O", 0.8497, 0.6573, 0.6441], ["O", 0.825, 0.4497, 0.6951], ["Ga", 0.8152, 0.5083, 0.7329], ["Ho", 0.8584, 0.6005, 0.8054], ["O", 0.6958, 0.8452, 0.7463], ["Ga", 0.8065, 0.2735, 0.7786], ["Ho", 0.4244, 0.5802, 0.868], ["O", 0.486, 0.8123, 0.689], ["O", 0.1963, 0.1287, 0.862], ["O", 0.1756, 0.1675, 0.9193], ["Ho", 0.9798, 0.7538, 0.8842], ["O", 0.6458, 0.1035, 0.7706], ["O", 0.3831, 0.0944, 0.7474], ["O", 0.5049, 0.2555, 0.7993], ["Ga", 0.3645, 0.8736, 0.6756], ["Ga", 0.4107, 0.6003, 0.9347], ["O", 0.6109, 0.1615, 0.6987], ["O", 0.1637, 0.916, 0.9084], ["Ga", 0.2403, 0.7287, 0.8653], ["Ga", 0.5598, 0.7493, 0.7177], ["Ga", 0.1522, 0.0095, 0.6634], ["O", 0.893, 0.745, 0.8418], ["O", 0.1653, 0.8645, 0.6394], ["Ga", 0.8016, 0.2762, 0.7056], ["O", 0.8619, 0.8902, 0.7943], ["Ga", 0.03, 0.7095, 0.6601], ["Ga", 0.8341, 0.8134, 0.9458], ["O", 0.8508, 0.8328, 0.9066], ["O", 0.8505, 0.1649, 0.9621], ["Ga", 0.6967, 0.8428, 0.8924], ["O", 0.9015, 0.561, 0.909], ["O", 0.3556, 0.7101, 0.8382], ["O", 0.5005, 0.5171, 0.6431], ["O", 0.3474, 0.1721, 0.959], ["Ga", 0.7718, 0.9956, 0.7738], ["O", 0.3214, 0.1598, 0.6452], ["O", 0.1538, 0.4266, 0.6857], ["O", 0.7321, 0.3697, 0.8676], ["Ga", 0.6956, 0.0194, 0.9452], ["Ga", 0.8246, 0.129, 0.8358], ["Ga", 0.5103, 0.6917, 0.6595], ["O", 0.1769, 0.3285, 0.6397], ["Ga", 0.2069, 0.8888, 0.8154], ["Ga", 0.5001, 0.8768, 0.8226], ["O", 0.0549, 0.5829, 0.8617], ["Ga", 0.2858, 0.464, 0.7589], ["O", 0.3258, 0.7311, 0.8977], ["O", 0.5519, 0.6858, 0.9086], ["Ho", 0.3312, 0.8579, 0.9334], ["Ga", 0.4807, 0.0963, 0.7809], ["Ho", 0.0865, 0.4682, 0.8235], ["O", 0.5322, 0.0066, 0.9603], ["Ho", 0.3237, 0.3668, 0.6789], ["Ga", 0.5266, 0.4007, 0.7762], ["O", 0.9166, 0.2032, 0.7], ["O", 0.3501, 0.6903, 0.959], ["O", 0.9028, 0.0338, 0.8528], ["O", 0.1183, 0.1509, 0.6867], ["O", 0.6128, 0.8479, 0.7983], ["O", 0.391, 0.9442, 0.805], ["Ga", 0.8089, 0.4668, 0.9419], ["O", 0.8279, 0.6546, 0.9602], ["Ga", 0.4965, 0.1738, 0.6634]]}, "structure_after_r2scan": {"lattice_angstrom": [[9.567, 5.524, 0.0], [-9.567, 5.524, 0.0], [0.0, 0.0, 46.522]], "sites_fractional": [["Ga", 0.0015, 0.5042, 0.6031], ["Ga", 0.1695, 0.8396, 0.6007], ["Ga", 0.0, 0.997, 0.6016], ["Ga", 0.169, 0.3316, 0.6014], ["Ga", 0.3338, 0.6652, 0.6012], ["Ga", 0.3317, 0.1666, 0.6046], ["Ga", 0.4992, 0.4985, 0.6036], ["Ga", 0.667, 0.8319, 0.6002], ["Ga", 0.4975, 0.9993, 0.6058], ["Ga", 0.6647, 0.332, 0.6051], ["Ga", 0.8358, 0.6658, 0.6044], ["Ga", 0.8371, 0.1648, 0.6048], ["N", 0.1693, 0.67, 0.5888], ["N", 0.3386, 0.0054, 0.5891], ["N", 0.1667, 0.1631, 0.5886], ["N", 0.3348, 0.4998, 0.5883], ["N", 0.4998, 0.8356, 0.5896], ["N", 0.4981, 0.3319, 0.5899], ["N", 0.6685, 0.6642, 0.5894], ["N", 0.8342, 0.0002, 0.5888], ["N", 0.6684, 0.1645, 0.5919], ["N", 0.8316, 0.4972, 0.5901], ["N", 0.9972, 0.8302, 0.5882], ["N", 0.9998, 0.3344, 0.5903], ["Ga", 0.1668, 0.667, 0.547], ["Ga", 0.3349, 0.0017, 0.5475], ["Ga", 0.1674, 0.1659, 0.5471], ["Ga", 0.3341, 0.4999, 0.5469], ["Ga", 0.4996, 0.8346, 0.5473], ["Ga", 0.4995, 0.3329, 0.548], ["Ga", 0.6673, 0.6655, 0.5475], ["Ga", 0.834, 0.0008, 0.547], ["Ga", 0.6668, 0.1663, 0.5487], ["Ga", 0.8326, 0.4995, 0.548], ["Ga", 0.9988, 0.8323, 0.5469], ["Ga", 0.9995, 0.3334, 0.5478], ["N", 0.0, 0.5, 0.5335], ["N", 0.1667, 0.8333, 0.5335], ["N", 0.0, 0.0, 0.5335], ["N", 0.1667, 0.3333, 0.5335], ["N", 0.3333, 0.6667, 0.5335], ["N", 0.3333, 0.1667, 0.5335], ["N", 0.5, 0.5, 0.5335], ["N", 0.6667, 0.8333, 0.5335], ["N", 0.5, 0.0, 0.5335], ["N", 0.6667, 0.3333, 0.5335], ["N", 0.8333, 0.6667, 0.5335], ["N", 0.8333, 0.1667, 0.5335], ["Ga", 0.0, 0.5, 0.4915], ["Ga", 0.1667, 0.8333, 0.4915], ["Ga", 0.0, 0.0, 0.4915], ["Ga", 0.1667, 0.3333, 0.4915], ["Ga", 0.3333, 0.6667, 0.4915], ["Ga", 0.3333, 0.1667, 0.4915], ["Ga", 0.5, 0.5, 0.4915], ["Ga", 0.6667, 0.8333, 0.4915], ["Ga", 0.5, 0.0, 0.4915], ["Ga", 0.6667, 0.3333, 0.4915], ["Ga", 0.8333, 0.6667, 0.4915], ["Ga", 0.8333, 0.1667, 0.4915], ["N", 0.1667, 0.6667, 0.4777], ["N", 0.3333, 1.0, 0.4777], ["N", 0.1667, 0.1667, 0.4777], ["N", 0.3333, 0.5, 0.4777], ["N", 0.5, 0.8333, 0.4777], ["N", 0.5, 0.3333, 0.4777], ["N", 0.6667, 0.6667, 0.4777], ["N", 0.8333, 1.0, 0.4777], ["N", 0.6667, 0.1667, 0.4777], ["N", 0.8333, 0.5, 0.4777], ["N", 0.0, 0.8333, 0.4777], ["N", 1.0, 0.3333, 0.4777], ["Ga", 0.1667, 0.6667, 0.4356], ["Ga", 0.3333, 1.0, 0.4356], ["Ga", 0.1667, 0.1667, 0.4356], ["Ga", 0.3333, 0.5, 0.4356], ["Ga", 0.5, 0.8333, 0.4356], ["Ga", 0.5, 0.3333, 0.4356], ["Ga", 0.6667, 0.6667, 0.4356], ["Ga", 0.8333, 1.0, 0.4356], ["Ga", 0.6667, 0.1667, 0.4356], ["Ga", 0.8333, 0.5, 0.4356], ["Ga", 0.0, 0.8333, 0.4356], ["Ga", 1.0, 0.3333, 0.4356], ["N", 0.0, 0.5, 0.4219], ["N", 0.1667, 0.8333, 0.4219], ["N", 0.0, 0.0, 0.4219], ["N", 0.1667, 0.3333, 0.4219], ["N", 0.3333, 0.6667, 0.4219], ["N", 0.3333, 0.1667, 0.4219], ["N", 0.5, 0.5, 0.4219], ["N", 0.6667, 0.8333, 0.4219], ["N", 0.5, 0.0, 0.4219], ["N", 0.6667, 0.3333, 0.4219], ["N", 0.8333, 0.6667, 0.4219], ["N", 0.8333, 0.1667, 0.4219], ["Ga", 0.0, 0.5, 0.3798], ["Ga", 0.1667, 0.8333, 0.3798], ["Ga", 0.0, 0.0, 0.3798], ["Ga", 0.1667, 0.3333, 0.3798], ["Ga", 0.3333, 0.6667, 0.3798], ["Ga", 0.3333, 0.1667, 0.3798], ["Ga", 0.5, 0.5, 0.3798], ["Ga", 0.6667, 0.8333, 0.3798], ["Ga", 0.5, 0.0, 0.3798], ["Ga", 0.6667, 0.3333, 0.3798], ["Ga", 0.8333, 0.6667, 0.3798], ["Ga", 0.8333, 0.1667, 0.3798], ["N", 0.1667, 0.6667, 0.366], ["N", 0.3333, 1.0, 0.366], ["N", 0.1667, 0.1667, 0.366], ["N", 0.3333, 0.5, 0.366], ["N", 0.5, 0.8333, 0.366], ["N", 0.5, 0.3333, 0.366], ["N", 0.6667, 0.6667, 0.366], ["N", 0.8333, 1.0, 0.366], ["N", 0.6667, 0.1667, 0.366], ["N", 0.8333, 0.5, 0.366], ["N", 0.0, 0.8333, 0.366], ["N", 1.0, 0.3333, 0.366], ["H", 0.3333, 1.0, 0.3441], ["H", 0.1667, 0.1667, 0.3441], ["H", 0.3333, 0.5, 0.3441], ["H", 0.5, 0.8333, 0.3441], ["H", 0.6667, 0.6667, 0.3441], ["H", 0.6667, 0.1667, 0.3441], ["H", 0.8333, 0.5, 0.3441], ["H", 0.0, 0.8333, 0.3441], ["H", 1.0, 0.3333, 0.3441], ["Ga", 0.9968, 0.4987, 0.0006], ["Ga", 0.1663, 0.8375, 0.0003], ["Ga", 0.9993, 0.9986, 0.0004], ["Ga", 0.167, 0.3361, 0.9994], ["Ga", 0.3343, 0.6669, 0.9984], ["Ga", 0.3372, 0.1678, 0.9996], ["Ga", 0.4935, 0.4966, 0.997], ["Ga", 0.6681, 0.8336, 0.0003], ["Ga", 0.5045, 0.0017, 0.0004], ["Ga", 0.6648, 0.3369, 0.0023], ["Ga", 0.8323, 0.6632, 1.0], ["Ga", 0.837, 0.169, 0.002], ["N", 0.1667, 0.6679, 0.0123], ["N", 0.3383, 0.0026, 0.0139], ["N", 0.1679, 0.1667, 0.0125], ["N", 0.3329, 0.5022, 0.0135], ["N", 0.5015, 0.8333, 0.0135], ["N", 0.4961, 0.3355, 0.0142], ["N", 0.6628, 0.6632, 0.0122], ["N", 0.8343, 0.9999, 0.0144], ["N", 0.6689, 0.1698, 0.014], ["N", 0.8336, 0.5012, 0.0149], ["N", 0.9977, 0.8315, 0.0143], ["N", 0.0015, 0.3352, 0.0147], ["Ga", 0.1671, 0.6669, 0.055], ["Ga", 0.3343, 0.0008, 0.0557], ["Ga", 0.1671, 0.167, 0.0551], ["Ga", 0.3337, 0.5006, 0.0552], ["Ga", 0.4999, 0.833, 0.0555], ["Ga", 0.4986, 0.3341, 0.0558], ["Ga", 0.6654, 0.6653, 0.055], ["Ga", 0.8336, 0.9997, 0.0561], ["Ga", 0.6667, 0.1669, 0.056], ["Ga", 0.8338, 0.5007, 0.0563], ["Ga", 0.9995, 0.8328, 0.0559], ["Ga", 0.0008, 0.3339, 0.0561], ["N", 0.0, 0.5, 0.0696], ["N", 0.1667, 0.8333, 0.0696], ["N", 0.0, 0.0, 0.0696], ["N", 0.1667, 0.3333, 0.0696], ["N", 0.3333, 0.6667, 0.0696], ["N", 0.3333, 0.1667, 0.0696], ["N", 0.5, 0.5, 0.0696], ["N", 0.6667, 0.8333, 0.0696], ["N", 0.5, 0.0, 0.0696], ["N", 0.6667, 0.3333, 0.0696], ["N", 0.8333, 0.6667, 0.0696], ["N", 0.8333, 0.1667, 0.0696], ["Ga", 0.0, 0.5, 0.1117], ["Ga", 0.1667, 0.8333, 0.1117], ["Ga", 0.0, 0.0, 0.1117], ["Ga", 0.1667, 0.3333, 0.1117], ["Ga", 0.3333, 0.6667, 0.1117], ["Ga", 0.3333, 0.1667, 0.1117], ["Ga", 0.5, 0.5, 0.1117], ["Ga", 0.6667, 0.8333, 0.1117], ["Ga", 0.5, 0.0, 0.1117], ["Ga", 0.6667, 0.3333, 0.1117], ["Ga", 0.8333, 0.6667, 0.1117], ["Ga", 0.8333, 0.1667, 0.1117], ["N", 0.1667, 0.6667, 0.1254], ["N", 0.3333, 1.0, 0.1254], ["N", 0.1667, 0.1667, 0.1254], ["N", 0.3333, 0.5, 0.1254], ["N", 0.5, 0.8333, 0.1254], ["N", 0.5, 0.3333, 0.1254], ["N", 0.6667, 0.6667, 0.1254], ["N", 0.8333, 1.0, 0.1254], ["N", 0.6667, 0.1667, 0.1254], ["N", 0.8333, 0.5, 0.1254], ["N", 0.0, 0.8333, 0.1254], ["N", 1.0, 0.3333, 0.1254], ["Ga", 0.1667, 0.6667, 0.1675], ["Ga", 0.3333, 1.0, 0.1675], ["Ga", 0.1667, 0.1667, 0.1675], ["Ga", 0.3333, 0.5, 0.1675], ["Ga", 0.5, 0.8333, 0.1675], ["Ga", 0.5, 0.3333, 0.1675], ["Ga", 0.6667, 0.6667, 0.1675], ["Ga", 0.8333, 1.0, 0.1675], ["Ga", 0.6667, 0.1667, 0.1675], ["Ga", 0.8333, 0.5, 0.1675], ["Ga", 0.0, 0.8333, 0.1675], ["Ga", 1.0, 0.3333, 0.1675], ["N", 0.0, 0.5, 0.1812], ["N", 0.1667, 0.8333, 0.1812], ["N", 0.0, 0.0, 0.1812], ["N", 0.1667, 0.3333, 0.1812], ["N", 0.3333, 0.6667, 0.1812], ["N", 0.3333, 0.1667, 0.1812], ["N", 0.5, 0.5, 0.1812], ["N", 0.6667, 0.8333, 0.1812], ["N", 0.5, 0.0, 0.1812], ["N", 0.6667, 0.3333, 0.1812], ["N", 0.8333, 0.6667, 0.1812], ["N", 0.8333, 0.1667, 0.1812], ["Ga", 0.0, 0.5, 0.2233], ["Ga", 0.1667, 0.8333, 0.2233], ["Ga", 0.0, 0.0, 0.2233], ["Ga", 0.1667, 0.3333, 0.2233], ["Ga", 0.3333, 0.6667, 0.2233], ["Ga", 0.3333, 0.1667, 0.2233], ["Ga", 0.5, 0.5, 0.2233], ["Ga", 0.6667, 0.8333, 0.2233], ["Ga", 0.5, 0.0, 0.2233], ["Ga", 0.6667, 0.3333, 0.2233], ["Ga", 0.8333, 0.6667, 0.2233], ["Ga", 0.8333, 0.1667, 0.2233], ["N", 0.1667, 0.6667, 0.2371], ["N", 0.3333, 1.0, 0.2371], ["N", 0.1667, 0.1667, 0.2371], ["N", 0.3333, 0.5, 0.2371], ["N", 0.5, 0.8333, 0.2371], ["N", 0.5, 0.3333, 0.2371], ["N", 0.6667, 0.6667, 0.2371], ["N", 0.8333, 1.0, 0.2371], ["N", 0.6667, 0.1667, 0.2371], ["N", 0.8333, 0.5, 0.2371], ["N", 0.0, 0.8333, 0.2371], ["N", 1.0, 0.3333, 0.2371], ["H", 0.3333, 1.0, 0.259], ["H", 0.1667, 0.1667, 0.259], ["H", 0.3333, 0.5, 0.259], ["H", 0.5, 0.8333, 0.259], ["H", 0.6667, 0.6667, 0.259], ["H", 0.6667, 0.1667, 0.259], ["H", 0.8333, 0.5, 0.259], ["H", 0.0, 0.8333, 0.259], ["H", 1.0, 0.3333, 0.259], ["Ga", 0.2915, 0.0566, 0.8807], ["O", 0.1149, 0.7121, 0.8048], ["O", 0.9565, 0.4623, 0.9615], ["O", 0.6983, 0.8569, 0.9599], ["Ga", 0.2425, 0.942, 0.7286], ["Ga", 0.3375, 0.3307, 0.9317], ["Ga", 0.9968, 0.3299, 0.9451], ["O", 0.6675, 0.832, 0.6402], ["O", 0.1945, 0.0371, 0.8005], ["Ga", 0.8279, 0.9633, 0.659], ["O", 0.674, 0.5955, 0.7879], ["O", 0.788, 0.6468, 0.7157], ["O", 0.4772, 0.0056, 0.6462], ["O", 0.8631, 0.1436, 0.645], ["O", 0.3726, 0.4052, 0.7856], ["Ho", 0.6231, 0.1368, 0.8826], ["O", 0.6905, 0.9956, 0.9061], ["Ga", 0.1348, 0.6626, 0.7655], ["Ga", 0.1807, 0.5691, 0.6635], ["Ga", 0.5692, 0.3618, 0.8747], ["O", 0.2322, 0.4035, 0.8444], ["O", 0.8658, 0.3572, 0.7429], ["O", 0.952, 0.6278, 0.76], ["O", 0.2471, 0.3492, 0.7294], ["O", 0.9909, 0.3386, 0.9066], ["O", 0.3081, 0.4515, 0.9061], ["O", 0.885, 0.4249, 0.8048], ["O", 0.994, 0.9713, 0.9605], ["O", 0.7941, 0.8863, 0.6947], ["Ga", 0.163, 0.0208, 0.941], ["O", 0.7101, 0.2653, 0.9227], ["O", 0.4594, 0.1757, 0.8603], ["O", 0.0679, 0.9241, 0.7402], ["O", 0.2605, 0.8042, 0.7445], ["Ho", 0.3396, 0.2701, 0.8273], ["O", 0.8726, 0.1651, 0.7975], ["O", 0.347, 0.6626, 0.6415], ["O", 0.6293, 0.3894, 0.7453], ["O", 0.9481, 0.3069, 0.8531], ["O", 0.499, 0.3412, 0.9122], ["Ga", 0.0329, 0.2526, 0.666], ["O", 0.222, 0.8839, 0.8561], ["O", 0.3278, 0.0072, 0.6923], ["O", 0.9875, 0.1047, 0.7557], ["O", 0.4847, 0.3088, 0.6913], ["Ga", 0.0535, 0.999, 0.775], ["O", 0.4716, 0.6417, 0.7486], ["O", 0.6613, 0.7822, 0.8547], ["O", 0.509, 0.4509, 0.8515], ["O", 0.4343, 0.0607, 0.9105], ["Ga", 0.5233, 0.2297, 0.7228], ["O", 0.1558, 0.3476, 0.9605], ["O", 0.5351, 0.6031, 0.6922], ["O", 0.028, 0.5443, 0.6422], ["Ga", 0.5305, 0.2213, 0.9369], ["O", 0.1945, 0.7215, 0.6815], ["O", 0.1783, 0.5238, 0.776], ["O", 0.1841, 0.8751, 0.9619], ["O", 0.6382, 0.3273, 0.644], ["O", 0.4461, 0.4841, 0.9579], ["Ga", 0.836, 0.8687, 0.8357], ["O", 0.9924, 0.9903, 0.6415], ["Ho", 0.1062, 0.2511, 0.8794], ["Ho", 0.6835, 0.5164, 0.6744], ["O", 0.0419, 0.8523, 0.6864], ["Ga", 0.6159, 0.7153, 0.7749], ["Ga", 0.0684, 0.2056, 0.7229], ["Ga", 0.9178, 0.4262, 0.8827], ["O", 0.6463, 0.3655, 0.9642], ["Ga", 0.9117, 0.8329, 0.7133], ["O", 0.6433, 0.0403, 0.843], ["O", 0.8505, 0.6574, 0.6444], ["O", 0.8296, 0.4512, 0.6948], ["Ga", 0.8265, 0.5137, 0.7327], ["Ho", 0.875, 0.6135, 0.8044], ["O", 0.7214, 0.8542, 0.7471], ["Ga", 0.812, 0.2812, 0.7788], ["Ho", 0.4332, 0.5837, 0.8667], ["O", 0.4966, 0.8154, 0.6891], ["O", 0.2051, 0.1392, 0.8616], ["O", 0.1806, 0.1708, 0.9188], ["Ho", 0.9833, 0.7517, 0.8847], ["O", 0.6487, 0.1216, 0.77], ["O", 0.3876, 0.1057, 0.7478], ["O", 0.5105, 0.2665, 0.8002], ["Ga", 0.3744, 0.8764, 0.6768], ["Ga", 0.4053, 0.6001, 0.9333], ["O", 0.6169, 0.1671, 0.6994], ["O", 0.1629, 0.9174, 0.9081], ["Ga", 0.248, 0.7335, 0.8655], ["Ga", 0.5926, 0.7635, 0.7159], ["Ga", 0.1545, 0.0134, 0.6634], ["O", 0.9056, 0.7506, 0.8421], ["O", 0.1635, 0.8678, 0.6391], ["Ga", 0.8083, 0.2787, 0.7062], ["O", 0.8842, 0.9042, 0.7957], ["Ga", 0.0328, 0.7137, 0.6603], ["Ga", 0.8342, 0.8133, 0.9457], ["O", 0.8506, 0.8269, 0.9064], ["O", 0.8492, 0.164, 0.962], ["Ga", 0.699, 0.8422, 0.8924], ["O", 0.8981, 0.5561, 0.9079], ["O", 0.3689, 0.7204, 0.8389], ["O", 0.5018, 0.5154, 0.6431], ["O", 0.3492, 0.1709, 0.9587], ["Ga", 0.7972, 0.0006, 0.7751], ["O", 0.3236, 0.1621, 0.6455], ["O", 0.1566, 0.4278, 0.6854], ["O", 0.7348, 0.3605, 0.8677], ["Ga", 0.6942, 0.0195, 0.945], ["Ga", 0.8347, 0.1367, 0.8363], ["Ga", 0.513, 0.6908, 0.6596], ["O", 0.1805, 0.3258, 0.6399], ["Ga", 0.22, 0.8969, 0.8159], ["Ga", 0.5131, 0.8861, 0.8222], ["O", 0.062, 0.5885, 0.8611], ["Ga", 0.3037, 0.4795, 0.7582], ["O", 0.3199, 0.7286, 0.8991], ["O", 0.5494, 0.6856, 0.9076], ["Ho", 0.3311, 0.8596, 0.934], ["Ga", 0.4857, 0.1079, 0.7815], ["Ho", 0.0985, 0.4793, 0.8228], ["O", 0.5306, 0.007, 0.9602], ["Ho", 0.3299, 0.3708, 0.6789], ["Ga", 0.5402, 0.4134, 0.7768], ["O", 0.922, 0.2028, 0.7008], ["O", 0.3499, 0.6913, 0.9586], ["O", 0.912, 0.0415, 0.8537], ["O", 0.1264, 0.1562, 0.6873], ["O", 0.6267, 0.8579, 0.7979], ["O", 0.4028, 0.9528, 0.8052], ["Ga", 0.8069, 0.4612, 0.9409], ["O", 0.8276, 0.6548, 0.9599], ["Ga", 0.4975, 0.1743, 0.6643]]}, "definitions": "The barrier for holes is the channel's valence edge less the insulator's, and that for electrons is the insulator's conduction edge less the channel's. By our own rule, the glass's valence edge passes over one filled level for every 20 anions, which in oxides usually puts it 0.2 to 0.7 eV under the highest, and with nitrogen can put it further. Its conduction edge passes over up to as many empty levels that are spread over fewer than ten atoms.", "run_times": ["r²SCAN and HSE06 on the channel's crystal in our DFT code (4 atoms): 11 s on 16 vCPUs (Intel Xeon).", "melt, quench and vibrations of the glass with PET-MAD, 6 runs (115 atoms): 1,730 to 2,681 s each on 4 vCPUs (AMD EPYC).", "r²SCAN relaxation of the glass in our DFT code, 6 runs (115 atoms): 119 to 554 s each on 16 vCPUs (AMD EPYC, Intel Xeon).", "levels of the glass in our DFT code, once with HSE06 and twice with dielectric-dependent PBE0, 6 runs (115 atoms): 559 to 758 s each on 16 vCPUs (Intel Xeon).", "melt and quench of the insulator on the channel with PET-MAD, 10 runs (302 atoms): 1,164 to 4,135 s each on 16 vCPUs (AMD EPYC).", "r²SCAN relaxation of the stack in our DFT code, 10 runs (392 atoms): 385 to 865 s each on 16 vCPUs (AMD EPYC, Intel Xeon)."]}